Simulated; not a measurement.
{"material": "amorphous Ti₀.₆Nb₀.₄O₂.₂ on 4H-SiC", "family": "amorphous insulators on GaN and silicon carbide", "design": {"channel": "4H-SiC", "host": "Ti", "guest": "Nb", "share": 0.4, "nitrogen": 0}, "what": "one periodic stack of amorphous Ti₀.₆Nb₀.₄O₂.₂ and 4H-SiC(0001), with two interfaces", "formula": "Nb12Ti18C120H24O78Si120", "method": "Quenched from the melt with the learned potential PET-MAD, and partly relaxed in r²SCAN with the channel's inner planes held. The barriers use this stack's line-up, HSE06 edges for the channel, and dielectric-dependent PBE0 edges for the vibrating glass. The channel is two mirrored halves, whose backs are capped with hydrogen and face each other across a gap.", "check_against_measurements": {"summary": "Barriers for holes were compared with 18 photoemission values from three groups, mostly of simple oxides on GaN. A change of insulator within one group's values was 0.63 eV off, against 1.03 eV for predicting no change, but among the metal oxides alone it was hardly better than predicting no change. Barriers for electrons failed the same check (1.6 eV off, no better than no change), and oxynitrides, the interface's own dipole and the other properties are unchecked.", "properties": {"barrier for holes": {"bar": "missed, with an error in a change of 0.63 eV, where 0.5 was allowed and predicting no change gives 1.03", "least_change_taken_as_resolved": "0.65 eV"}}, "failed": {"barrier for electrons": "an error in a change of 1.63 eV, against a bar of 0.50 and 1.60 for predicting no change"}}, "known_limit": "Against 12 measured cases on GaN and SiC, ten of this method's conduction edges were within about 0.8 eV, as often high as low. MgO's was about 3 eV too low, and that of an oxide of Al and Ti 1.5 eV too high. So a change in the barrier for electrons between insulators was no better than predicting none.", "caveats": ["By our own rule, a cell is partly crystallised if its cations' strongest Bragg peak is over half a perfect crystal's. Glassy ones have 0.15 to 0.4 of it, and some lie between.", "The hybrid's gaps of these glasses can miss those of real films by about 2 eV either way. Silica's is 9.9 eV against a measured 8.9 (Afanas'ev and Stesmans, 2000), and MgO's barriers on GaN are 2.3 eV for holes and 0.1 for electrons, against a measured 1.2 and 2.8 (Supardan and colleagues, 2019)."], "quench_ps": 13.8, "partly_crystallised": false, "strongest_bragg_peak_of_the_cations": 0.463, "barriers_ev": {"electrons": -0.866, "holes": 2.729}, "r2scan_gap_at_one_k_point_ev": 1.116, "largest_force_left_ev_angstrom": 0.091, "structure_from_learned_potential": {"lattice_angstrom": [[9.228, 5.328, 0.0], [-9.228, 5.328, 0.0], [0.0, 0.0, 45.238]], "sites_fractional": [["Si", 0.9974, 0.5028, 0.6063], ["Si", 0.1646, 0.8322, 0.6059], ["Si", 0.9961, 0.0009, 0.6069], ["Si", 0.1629, 0.3332, 0.6066], ["Si", 0.3332, 0.6688, 0.6056], ["Si", 0.3304, 0.1693, 0.6063], ["Si", 0.4963, 0.5011, 0.606], ["Si", 0.666, 0.8336, 0.606], ["Si", 0.4978, 0.0005, 0.6056], ["Si", 0.6605, 0.3311, 0.6069], ["Si", 0.8309, 0.667, 0.6052], ["Si", 0.8345, 0.169, 0.6073], ["C", 0.1661, 0.6675, 0.5917], ["C", 0.3307, 0.0012, 0.5923], ["C", 0.1633, 0.1665, 0.5923], ["C", 0.3299, 0.5003, 0.5921], ["C", 0.5001, 0.8351, 0.5918], ["C", 0.4968, 0.3347, 0.5919], ["C", 0.6643, 0.6664, 0.5918], ["C", 0.8313, 0.001, 0.5921], ["C", 0.6659, 0.1667, 0.5928], ["C", 0.8286, 0.4986, 0.5923], ["C", 0.9992, 0.8348, 0.5923], ["C", 0.9987, 0.3359, 0.5925], ["Si", 0.1666, 0.6666, 0.5502], ["Si", 0.3327, 0.0002, 0.5504], ["Si", 0.1659, 0.1665, 0.5506], ["Si", 0.3324, 0.4998, 0.5504], ["Si", 0.5003, 0.8339, 0.5502], ["Si", 0.4995, 0.3337, 0.5504], ["Si", 0.6662, 0.6664, 0.5502], ["Si", 0.8329, 0.0003, 0.5505], ["Si", 0.6668, 0.1667, 0.5507], ["Si", 0.8321, 0.4994, 0.5505], ["Si", 0.0001, 0.8339, 0.5504], ["Si", 0.9998, 0.3338, 0.5507], ["C", 0.1667, 0.5, 0.5363], ["C", 0.3333, 0.8333, 0.5363], ["C", 0.1667, 1.0, 0.5363], ["C", 0.3333, 0.3333, 0.5363], ["C", 0.5, 0.6667, 0.5363], ["C", 0.5, 0.1667, 0.5363], ["C", 0.6667, 0.5, 0.5363], ["C", 0.8333, 0.8333, 0.5363], ["C", 0.6667, 1.0, 0.5363], ["C", 0.8333, 0.3333, 0.5363], ["C", 0.0, 0.6667, 0.5363], ["C", 0.0, 0.1667, 0.5363], ["Si", 0.1667, 0.5, 0.4945], ["Si", 0.3333, 0.8333, 0.4945], ["Si", 0.1667, 1.0, 0.4945], ["Si", 0.3333, 0.3333, 0.4945], ["Si", 0.5, 0.6667, 0.4945], ["Si", 0.5, 0.1667, 0.4945], ["Si", 0.6667, 0.5, 0.4945], ["Si", 0.8333, 0.8333, 0.4945], ["Si", 0.6667, 1.0, 0.4945], ["Si", 0.8333, 0.3333, 0.4945], ["Si", 0.0, 0.6667, 0.4945], ["Si", 0.0, 0.1667, 0.4945], ["C", 0.1667, 0.6667, 0.4805], ["C", 0.3333, 0.0, 0.4805], ["C", 0.1667, 0.1667, 0.4805], ["C", 0.3333, 0.5, 0.4805], ["C", 0.5, 0.8333, 0.4805], ["C", 0.5, 0.3333, 0.4805], ["C", 0.6667, 0.6667, 0.4805], ["C", 0.8333, 0.0, 0.4805], ["C", 0.6667, 0.1667, 0.4805], ["C", 0.8333, 0.5, 0.4805], ["C", 0.0, 0.8333, 0.4805], ["C", 0.0, 0.3333, 0.4805], ["Si", 0.1667, 0.6667, 0.4388], ["Si", 0.3333, 0.0, 0.4388], ["Si", 0.1667, 0.1667, 0.4388], ["Si", 0.3333, 0.5, 0.4388], ["Si", 0.5, 0.8333, 0.4388], ["Si", 0.5, 0.3333, 0.4388], ["Si", 0.6667, 0.6667, 0.4388], ["Si", 0.8333, 0.0, 0.4388], ["Si", 0.6667, 0.1667, 0.4388], ["Si", 0.8333, 0.5, 0.4388], ["Si", 0.0, 0.8333, 0.4388], ["Si", 0.0, 0.3333, 0.4388], ["C", 1.0, 0.5, 0.425], ["C", 0.1667, 0.8333, 0.425], ["C", 0.0, 0.0, 0.425], ["C", 0.1667, 0.3333, 0.425], ["C", 0.3333, 0.6667, 0.425], ["C", 0.3333, 0.1667, 0.425], ["C", 0.5, 0.5, 0.425], ["C", 0.6667, 0.8333, 0.425], ["C", 0.5, 1.0, 0.425], ["C", 0.6667, 0.3333, 0.425], ["C", 0.8333, 0.6667, 0.425], ["C", 0.8333, 0.1667, 0.425], ["Si", 1.0, 0.5, 0.3831], ["Si", 0.1667, 0.8333, 0.3831], ["Si", 0.0, 0.0, 0.3831], ["Si", 0.1667, 0.3333, 0.3831], ["Si", 0.3333, 0.6667, 0.3831], ["Si", 0.3333, 0.1667, 0.3831], ["Si", 0.5, 0.5, 0.3831], ["Si", 0.6667, 0.8333, 0.3831], ["Si", 0.5, 1.0, 0.3831], ["Si", 0.6667, 0.3333, 0.3831], ["Si", 0.8333, 0.6667, 0.3831], ["Si", 0.8333, 0.1667, 0.3831], ["C", 0.1667, 0.6667, 0.3692], ["C", 0.3333, 0.0, 0.3692], ["C", 0.1667, 0.1667, 0.3692], ["C", 0.3333, 0.5, 0.3692], ["C", 0.5, 0.8333, 0.3692], ["C", 0.5, 0.3333, 0.3692], ["C", 0.6667, 0.6667, 0.3692], ["C", 0.8333, 0.0, 0.3692], ["C", 0.6667, 0.1667, 0.3692], ["C", 0.8333, 0.5, 0.3692], ["C", 0.0, 0.8333, 0.3692], ["C", 0.0, 0.3333, 0.3692], ["H", 0.1667, 0.6667, 0.3455], ["H", 0.3333, 0.0, 0.3455], ["H", 0.1667, 0.1667, 0.3455], ["H", 0.3333, 0.5, 0.3455], ["H", 0.5, 0.8333, 0.3455], ["H", 0.5, 0.3333, 0.3455], ["H", 0.6667, 0.6667, 0.3455], ["H", 0.8333, 0.0, 0.3455], ["H", 0.6667, 0.1667, 0.3455], ["H", 0.8333, 0.5, 0.3455], ["H", 0.0, 0.8333, 0.3455], ["H", 0.0, 0.3333, 0.3455], ["Si", 0.0042, 0.5044, 0.9999], ["Si", 0.1667, 0.8367, 0.0003], ["Si", 0.0022, 0.0001, 0.9991], ["Si", 0.1647, 0.3364, 0.9992], ["Si", 0.3359, 0.6734, 0.0001], ["Si", 0.3358, 0.1726, 1.0], ["Si", 0.5016, 0.5012, 0.001], ["Si", 0.6644, 0.8319, 0.0008], ["Si", 0.5045, 0.0018, 0.0003], ["Si", 0.6661, 0.3332, 0.0008], ["Si", 0.8345, 0.67, 0.0013], ["Si", 0.8353, 0.1723, 0.0002], ["C", 0.1686, 0.6706, 0.0142], ["C", 0.336, 0.0036, 0.0128], ["C", 0.167, 0.1696, 0.0132], ["C", 0.3339, 0.5032, 0.0129], ["C", 0.5014, 0.8357, 0.0149], ["C", 0.5015, 0.3358, 0.0149], ["C", 0.6669, 0.6679, 0.0149], ["C", 0.8339, 0.0017, 0.0124], ["C", 0.6679, 0.1683, 0.0146], ["C", 0.8348, 0.5014, 0.0133], ["C", 0.0012, 0.8354, 0.0147], ["C", 0.0008, 0.3369, 0.0144], ["Si", 0.1669, 0.6672, 0.0557], ["Si", 0.3338, 0.0007, 0.0552], ["Si", 0.1666, 0.1672, 0.0552], ["Si", 0.3332, 0.5005, 0.0552], ["Si", 0.5001, 0.8337, 0.056], ["Si", 0.5002, 0.3336, 0.056], ["Si", 0.6666, 0.6669, 0.0561], ["Si", 0.8336, 0.0004, 0.0551], ["Si", 0.6668, 0.1668, 0.0559], ["Si", 0.8337, 0.5001, 0.0555], ["Si", 0.0004, 0.8338, 0.0559], ["Si", 0.0001, 0.334, 0.0557], ["C", 0.1667, 0.5, 0.0695], ["C", 0.3333, 0.8333, 0.0695], ["C", 0.1667, 1.0, 0.0695], ["C", 0.3333, 0.3333, 0.0695], ["C", 0.5, 0.6667, 0.0695], ["C", 0.5, 0.1667, 0.0695], ["C", 0.6667, 0.5, 0.0695], ["C", 0.8333, 0.8333, 0.0695], ["C", 0.6667, 1.0, 0.0695], ["C", 0.8333, 0.3333, 0.0695], ["C", 0.0, 0.6667, 0.0695], ["C", 0.0, 0.1667, 0.0695], ["Si", 0.1667, 0.5, 0.1113], ["Si", 0.3333, 0.8333, 0.1113], ["Si", 0.1667, 1.0, 0.1113], ["Si", 0.3333, 0.3333, 0.1113], ["Si", 0.5, 0.6667, 0.1113], ["Si", 0.5, 0.1667, 0.1113], ["Si", 0.6667, 0.5, 0.1113], ["Si", 0.8333, 0.8333, 0.1113], ["Si", 0.6667, 1.0, 0.1113], ["Si", 0.8333, 0.3333, 0.1113], ["Si", 0.0, 0.6667, 0.1113], ["Si", 0.0, 0.1667, 0.1113], ["C", 0.1667, 0.6667, 0.1253], ["C", 0.3333, 0.0, 0.1253], ["C", 0.1667, 0.1667, 0.1253], ["C", 0.3333, 0.5, 0.1253], ["C", 0.5, 0.8333, 0.1253], ["C", 0.5, 0.3333, 0.1253], ["C", 0.6667, 0.6667, 0.1253], ["C", 0.8333, 0.0, 0.1253], ["C", 0.6667, 0.1667, 0.1253], ["C", 0.8333, 0.5, 0.1253], ["C", 0.0, 0.8333, 0.1253], ["C", 0.0, 0.3333, 0.1253], ["Si", 0.1667, 0.6667, 0.167], ["Si", 0.3333, 0.0, 0.167], ["Si", 0.1667, 0.1667, 0.167], ["Si", 0.3333, 0.5, 0.167], ["Si", 0.5, 0.8333, 0.167], ["Si", 0.5, 0.3333, 0.167], ["Si", 0.6667, 0.6667, 0.167], ["Si", 0.8333, 0.0, 0.167], ["Si", 0.6667, 0.1667, 0.167], ["Si", 0.8333, 0.5, 0.167], ["Si", 0.0, 0.8333, 0.167], ["Si", 0.0, 0.3333, 0.167], ["C", 1.0, 0.5, 0.1808], ["C", 0.1667, 0.8333, 0.1808], ["C", 0.0, 0.0, 0.1808], ["C", 0.1667, 0.3333, 0.1808], ["C", 0.3333, 0.6667, 0.1808], ["C", 0.3333, 0.1667, 0.1808], ["C", 0.5, 0.5, 0.1808], ["C", 0.6667, 0.8333, 0.1808], ["C", 0.5, 1.0, 0.1808], ["C", 0.6667, 0.3333, 0.1808], ["C", 0.8333, 0.6667, 0.1808], ["C", 0.8333, 0.1667, 0.1808], ["Si", 1.0, 0.5, 0.2226], ["Si", 0.1667, 0.8333, 0.2226], ["Si", 0.0, 0.0, 0.2226], ["Si", 0.1667, 0.3333, 0.2226], ["Si", 0.3333, 0.6667, 0.2226], ["Si", 0.3333, 0.1667, 0.2226], ["Si", 0.5, 0.5, 0.2226], ["Si", 0.6667, 0.8333, 0.2226], ["Si", 0.5, 1.0, 0.2226], ["Si", 0.6667, 0.3333, 0.2226], ["Si", 0.8333, 0.6667, 0.2226], ["Si", 0.8333, 0.1667, 0.2226], ["C", 0.1667, 0.6667, 0.2366], ["C", 0.3333, 0.0, 0.2366], ["C", 0.1667, 0.1667, 0.2366], ["C", 0.3333, 0.5, 0.2366], ["C", 0.5, 0.8333, 0.2366], ["C", 0.5, 0.3333, 0.2366], ["C", 0.6667, 0.6667, 0.2366], ["C", 0.8333, 0.0, 0.2366], ["C", 0.6667, 0.1667, 0.2366], ["C", 0.8333, 0.5, 0.2366], ["C", 0.0, 0.8333, 0.2366], ["C", 0.0, 0.3333, 0.2366], ["H", 0.1667, 0.6667, 0.2602], ["H", 0.3333, 0.0, 0.2602], ["H", 0.1667, 0.1667, 0.2602], ["H", 0.3333, 0.5, 0.2602], ["H", 0.5, 0.8333, 0.2602], ["H", 0.5, 0.3333, 0.2602], ["H", 0.6667, 0.6667, 0.2602], ["H", 0.8333, 0.0, 0.2602], ["H", 0.6667, 0.1667, 0.2602], ["H", 0.8333, 0.5, 0.2602], ["H", 0.0, 0.8333, 0.2602], ["H", 0.0, 0.3333, 0.2602], ["O", 0.0221, 0.516, 0.9635], ["O", 0.8605, 0.2751, 0.7951], ["O", 0.5144, 0.4992, 0.9647], ["O", 0.5688, 0.7242, 0.9107], ["O", 0.6444, 0.5036, 0.919], ["O", 0.9401, 0.2985, 0.7024], ["O", 0.3434, 0.7007, 0.9641], ["Ti", 0.0119, 0.9434, 0.7764], ["Nb", 0.6667, 0.7797, 0.77], ["O", 0.4821, 0.5059, 0.6421], ["Ti", 0.3528, 0.3711, 0.8671], ["O", 0.8377, 0.5047, 0.6908], ["Ti", 0.3457, 0.4939, 0.7694], ["O", 0.1395, 0.6628, 0.8552], ["O", 0.9972, 0.2458, 0.8491], ["O", 0.4332, 0.7955, 0.8579], ["O", 0.4527, 0.7975, 0.6921], ["O", 0.6381, 0.1939, 0.696], ["O", 0.8604, 0.0063, 0.6912], ["O", 0.8425, 0.6809, 0.6416], ["O", 0.8492, 0.3269, 0.9167], ["Nb", 0.5025, 0.6646, 0.6718], ["O", 0.4063, 0.6166, 0.8011], ["Ti", 0.1031, 0.6962, 0.8176], ["O", 0.3511, 0.1961, 0.9642], ["O", 0.8485, 0.88, 0.752], ["O", 0.7074, 0.3334, 0.753], ["O", 0.8302, 0.8014, 0.9169], ["Ti", 0.9725, 0.6553, 0.6667], ["O", 0.2277, 0.5193, 0.7433], ["Ti", 0.2953, 0.9678, 0.7774], ["O", 0.6633, 0.3899, 0.8034], ["O", 0.636, 0.3127, 0.6423], ["O", 0.8373, 0.1939, 0.9642], ["O", 0.2316, 0.7991, 0.7508], ["O", 0.9929, 0.5236, 0.6417], ["O", 0.7167, 0.6694, 0.7936], ["Ti", 0.6829, 0.6604, 0.9397], ["O", 0.3509, 0.6882, 0.6417], ["Nb", 0.5088, 0.263, 0.7751], ["Nb", 0.4802, 0.3281, 0.9342], ["O", 0.1637, 0.8175, 0.6425], ["O", 0.8523, 0.1762, 0.643], ["O", 0.8892, 0.5824, 0.8183], ["O", 0.6224, 0.7093, 0.8436], ["O", 0.6211, 0.8972, 0.7944], ["O", 0.828, 0.6777, 0.9654], ["O", 0.4506, 0.0856, 0.7544], ["O", 0.5275, 0.0001, 0.9641], ["O", 0.1595, 0.3213, 0.6427], ["O", 0.4788, 0.9961, 0.642], ["Ti", 0.2731, 0.6532, 0.8775], ["O", 0.9691, 0.0501, 0.8022], ["O", 0.2966, 0.5037, 0.8653], ["O", 0.1528, 0.681, 0.692], ["Ti", 0.9747, 0.1761, 0.6735], ["O", 0.9505, 0.5244, 0.7452], ["Nb", 0.6961, 0.5765, 0.8323], ["Ti", 0.1515, 0.6813, 0.9375], ["O", 0.452, 0.3027, 0.6911], ["O", 0.6412, 0.8068, 0.9645], ["O", 0.2078, 0.199, 0.8568], ["O", 0.6702, 0.7088, 0.6911], ["O", 0.0328, 0.2258, 0.909], ["O", 0.0802, 0.8443, 0.7986], ["O", 0.5262, 0.4229, 0.8487], ["Ti", 0.3052, 0.3239, 0.6717], ["O", 0.428, 0.3751, 0.7652], ["O", 0.5326, 0.2026, 0.916], ["O", 0.3574, 0.3383, 0.9071], ["O", 0.316, 0.8321, 0.8068], ["O", 0.6652, 0.8182, 0.642], ["Ti", 0.7304, 0.7854, 0.8777], ["O", 0.1516, 0.528, 0.9139], ["O", 0.9681, 0.8008, 0.6886], ["O", 0.6524, 0.317, 0.9646], ["Nb", 0.8579, 0.4433, 0.7852], ["O", 0.148, 0.2111, 0.692], ["Ti", 0.8458, 0.8495, 0.6714], ["O", 0.008, 0.9877, 0.9636], ["Nb", 0.5088, 0.8359, 0.9341], ["O", 0.1801, 0.0415, 0.7597], ["O", 0.5153, 0.6519, 0.748], ["Nb", 0.1456, 0.6292, 0.7321], ["O", 0.3355, 0.1813, 0.6426], ["Nb", 0.7977, 0.3421, 0.7116], ["Ti", 0.0342, 0.3563, 0.9337], ["O", 0.982, 0.9994, 0.6429], ["O", 0.0473, 0.7266, 0.9159], ["Nb", 0.3355, 0.8493, 0.67], ["O", 0.1577, 0.8324, 0.9641], ["O", 0.1898, 0.3528, 0.7938], ["O", 0.3368, 0.7903, 0.9131], ["O", 0.8537, 0.9669, 0.8692], ["Nb", 0.6893, 0.1907, 0.9344], ["Ti", 0.0366, 0.1178, 0.8791], ["Ti", 0.4588, 0.7892, 0.8184], ["O", 0.3601, 0.5009, 0.6905], ["Nb", 0.0098, 0.2381, 0.8101], ["O", 0.0936, 0.0106, 0.9037], ["Ti", 0.4926, 0.1913, 0.6697], ["Ti", 0.0202, 0.8797, 0.9317], ["O", 0.1496, 0.343, 0.9636], ["O", 0.8089, 0.6696, 0.8652], ["O", 0.0745, 0.5498, 0.7942], ["O", 0.6443, 0.0105, 0.9159], ["O", 0.3538, 0.0035, 0.6894], ["O", 0.3861, 0.1332, 0.8034]]}, "structure_after_r2scan": {"lattice_angstrom": [[9.228, 5.328, 0.0], [-9.228, 5.328, 0.0], [0.0, 0.0, 45.238]], "sites_fractional": [["Si", 0.9973, 0.501, 0.6057], ["Si", 0.1645, 0.8302, 0.6057], ["Si", 0.996, 0.9995, 0.6064], ["Si", 0.1635, 0.3319, 0.606], ["Si", 0.3334, 0.6676, 0.6052], ["Si", 0.3304, 0.1678, 0.6056], ["Si", 0.4964, 0.4998, 0.6054], ["Si", 0.6659, 0.832, 0.6056], ["Si", 0.4975, 0.9988, 0.6051], ["Si", 0.6604, 0.3296, 0.6062], ["Si", 0.831, 0.6655, 0.6048], ["Si", 0.8344, 0.1674, 0.6067], ["C", 0.1661, 0.666, 0.5916], ["C", 0.3304, 0.9997, 0.5923], ["C", 0.1632, 0.165, 0.5922], ["C", 0.33, 0.4993, 0.5919], ["C", 0.5002, 0.834, 0.5917], ["C", 0.4969, 0.3335, 0.5917], ["C", 0.6647, 0.6653, 0.5917], ["C", 0.8311, 0.9995, 0.592], ["C", 0.6659, 0.1654, 0.5927], ["C", 0.8285, 0.4973, 0.5921], ["C", 0.9993, 0.8336, 0.5923], ["C", 0.9988, 0.3347, 0.5923], ["Si", 0.1666, 0.6663, 0.5501], ["Si", 0.3324, 0.9998, 0.5503], ["Si", 0.1659, 0.1661, 0.5504], ["Si", 0.3323, 0.4996, 0.5502], ["Si", 0.5005, 0.8337, 0.5501], ["Si", 0.4995, 0.3336, 0.5502], ["Si", 0.6663, 0.6661, 0.5501], ["Si", 0.8328, 0.9999, 0.5504], ["Si", 0.6668, 0.1663, 0.5506], ["Si", 0.832, 0.4991, 0.5503], ["Si", 0.0002, 0.8338, 0.5504], ["Si", 0.9999, 0.3337, 0.5505], ["C", 0.1667, 0.5, 0.5363], ["C", 0.3333, 0.8333, 0.5363], ["C", 0.1667, 1.0, 0.5363], ["C", 0.3333, 0.3333, 0.5363], ["C", 0.5, 0.6667, 0.5363], ["C", 0.5, 0.1667, 0.5363], ["C", 0.6667, 0.5, 0.5363], ["C", 0.8333, 0.8333, 0.5363], ["C", 0.6667, 1.0, 0.5363], ["C", 0.8333, 0.3333, 0.5363], ["C", 0.0, 0.6667, 0.5363], ["C", 0.0, 0.1667, 0.5363], ["Si", 0.1667, 0.5, 0.4945], ["Si", 0.3333, 0.8333, 0.4945], ["Si", 0.1667, 1.0, 0.4945], ["Si", 0.3333, 0.3333, 0.4945], ["Si", 0.5, 0.6667, 0.4945], ["Si", 0.5, 0.1667, 0.4945], ["Si", 0.6667, 0.5, 0.4945], ["Si", 0.8333, 0.8333, 0.4945], ["Si", 0.6667, 1.0, 0.4945], ["Si", 0.8333, 0.3333, 0.4945], ["Si", 0.0, 0.6667, 0.4945], ["Si", 0.0, 0.1667, 0.4945], ["C", 0.1667, 0.6667, 0.4805], ["C", 0.3333, 0.0, 0.4805], ["C", 0.1667, 0.1667, 0.4805], ["C", 0.3333, 0.5, 0.4805], ["C", 0.5, 0.8333, 0.4805], ["C", 0.5, 0.3333, 0.4805], ["C", 0.6667, 0.6667, 0.4805], ["C", 0.8333, 0.0, 0.4805], ["C", 0.6667, 0.1667, 0.4805], ["C", 0.8333, 0.5, 0.4805], ["C", 0.0, 0.8333, 0.4805], ["C", 0.0, 0.3333, 0.4805], ["Si", 0.1667, 0.6667, 0.4388], ["Si", 0.3333, 0.0, 0.4388], ["Si", 0.1667, 0.1667, 0.4388], ["Si", 0.3333, 0.5, 0.4388], ["Si", 0.5, 0.8333, 0.4388], ["Si", 0.5, 0.3333, 0.4388], ["Si", 0.6667, 0.6667, 0.4388], ["Si", 0.8333, 0.0, 0.4388], ["Si", 0.6667, 0.1667, 0.4388], ["Si", 0.8333, 0.5, 0.4388], ["Si", 0.0, 0.8333, 0.4388], ["Si", 0.0, 0.3333, 0.4388], ["C", 1.0, 0.5, 0.425], ["C", 0.1667, 0.8333, 0.425], ["C", 0.0, 0.0, 0.425], ["C", 0.1667, 0.3333, 0.425], ["C", 0.3333, 0.6667, 0.425], ["C", 0.3333, 0.1667, 0.425], ["C", 0.5, 0.5, 0.425], ["C", 0.6667, 0.8333, 0.425], ["C", 0.5, 1.0, 0.425], ["C", 0.6667, 0.3333, 0.425], ["C", 0.8333, 0.6667, 0.425], ["C", 0.8333, 0.1667, 0.425], ["Si", 1.0, 0.5, 0.3831], ["Si", 0.1667, 0.8333, 0.3831], ["Si", 0.0, 0.0, 0.3831], ["Si", 0.1667, 0.3333, 0.3831], ["Si", 0.3333, 0.6667, 0.3831], ["Si", 0.3333, 0.1667, 0.3831], ["Si", 0.5, 0.5, 0.3831], ["Si", 0.6667, 0.8333, 0.3831], ["Si", 0.5, 1.0, 0.3831], ["Si", 0.6667, 0.3333, 0.3831], ["Si", 0.8333, 0.6667, 0.3831], ["Si", 0.8333, 0.1667, 0.3831], ["C", 0.1667, 0.6667, 0.3692], ["C", 0.3333, 0.0, 0.3692], ["C", 0.1667, 0.1667, 0.3692], ["C", 0.3333, 0.5, 0.3692], ["C", 0.5, 0.8333, 0.3692], ["C", 0.5, 0.3333, 0.3692], ["C", 0.6667, 0.6667, 0.3692], ["C", 0.8333, 0.0, 0.3692], ["C", 0.6667, 0.1667, 0.3692], ["C", 0.8333, 0.5, 0.3692], ["C", 0.0, 0.8333, 0.3692], ["C", 0.0, 0.3333, 0.3692], ["H", 0.1667, 0.6667, 0.3455], ["H", 0.3333, 0.0, 0.3455], ["H", 0.1667, 0.1667, 0.3455], ["H", 0.3333, 0.5, 0.3455], ["H", 0.5, 0.8333, 0.3455], ["H", 0.5, 0.3333, 0.3455], ["H", 0.6667, 0.6667, 0.3455], ["H", 0.8333, 0.0, 0.3455], ["H", 0.6667, 0.1667, 0.3455], ["H", 0.8333, 0.5, 0.3455], ["H", 0.0, 0.8333, 0.3455], ["H", 0.0, 0.3333, 0.3455], ["Si", 0.0047, 0.5013, 0.9997], ["Si", 0.1671, 0.8335, 0.0001], ["Si", 0.0029, 0.9975, 0.9991], ["Si", 0.1653, 0.3332, 0.9992], ["Si", 0.3364, 0.6709, 0.0], ["Si", 0.3359, 0.1698, 0.0001], ["Si", 0.5022, 0.4987, 0.001], ["Si", 0.665, 0.8296, 0.0008], ["Si", 0.5052, 0.9993, 0.9999], ["Si", 0.6666, 0.3308, 0.0005], ["Si", 0.8358, 0.6681, 0.0012], ["Si", 0.8365, 0.17, 0.0], ["C", 0.169, 0.668, 0.0139], ["C", 0.3365, 0.0011, 0.0124], ["C", 0.1675, 0.1671, 0.0131], ["C", 0.3345, 0.501, 0.0126], ["C", 0.502, 0.8337, 0.0146], ["C", 0.5021, 0.3334, 0.0147], ["C", 0.6678, 0.6659, 0.0147], ["C", 0.8347, 0.9998, 0.0122], ["C", 0.6687, 0.1663, 0.0142], ["C", 0.8353, 0.4992, 0.0129], ["C", 0.0022, 0.8332, 0.0146], ["C", 0.0014, 0.3345, 0.0142], ["Si", 0.1669, 0.6667, 0.0556], ["Si", 0.3339, 0.0001, 0.0551], ["Si", 0.1666, 0.1667, 0.0552], ["Si", 0.3332, 0.5001, 0.0552], ["Si", 0.5002, 0.8334, 0.056], ["Si", 0.5003, 0.3332, 0.056], ["Si", 0.6667, 0.6665, 0.0561], ["Si", 0.8336, 1.0, 0.0551], ["Si", 0.6669, 0.1664, 0.0557], ["Si", 0.8338, 0.4996, 0.0554], ["Si", 0.0005, 0.8334, 0.0559], ["Si", 0.0002, 0.3336, 0.0557], ["C", 0.1667, 0.5, 0.0695], ["C", 0.3333, 0.8333, 0.0695], ["C", 0.1667, 1.0, 0.0695], ["C", 0.3333, 0.3333, 0.0695], ["C", 0.5, 0.6667, 0.0695], ["C", 0.5, 0.1667, 0.0695], ["C", 0.6667, 0.5, 0.0695], ["C", 0.8333, 0.8333, 0.0695], ["C", 0.6667, 1.0, 0.0695], ["C", 0.8333, 0.3333, 0.0695], ["C", 0.0, 0.6667, 0.0695], ["C", 0.0, 0.1667, 0.0695], ["Si", 0.1667, 0.5, 0.1113], ["Si", 0.3333, 0.8333, 0.1113], ["Si", 0.1667, 1.0, 0.1113], ["Si", 0.3333, 0.3333, 0.1113], ["Si", 0.5, 0.6667, 0.1113], ["Si", 0.5, 0.1667, 0.1113], ["Si", 0.6667, 0.5, 0.1113], ["Si", 0.8333, 0.8333, 0.1113], ["Si", 0.6667, 1.0, 0.1113], ["Si", 0.8333, 0.3333, 0.1113], ["Si", 0.0, 0.6667, 0.1113], ["Si", 0.0, 0.1667, 0.1113], ["C", 0.1667, 0.6667, 0.1253], ["C", 0.3333, 0.0, 0.1253], ["C", 0.1667, 0.1667, 0.1253], ["C", 0.3333, 0.5, 0.1253], ["C", 0.5, 0.8333, 0.1253], ["C", 0.5, 0.3333, 0.1253], ["C", 0.6667, 0.6667, 0.1253], ["C", 0.8333, 0.0, 0.1253], ["C", 0.6667, 0.1667, 0.1253], ["C", 0.8333, 0.5, 0.1253], ["C", 0.0, 0.8333, 0.1253], ["C", 0.0, 0.3333, 0.1253], ["Si", 0.1667, 0.6667, 0.167], ["Si", 0.3333, 0.0, 0.167], ["Si", 0.1667, 0.1667, 0.167], ["Si", 0.3333, 0.5, 0.167], ["Si", 0.5, 0.8333, 0.167], ["Si", 0.5, 0.3333, 0.167], ["Si", 0.6667, 0.6667, 0.167], ["Si", 0.8333, 0.0, 0.167], ["Si", 0.6667, 0.1667, 0.167], ["Si", 0.8333, 0.5, 0.167], ["Si", 0.0, 0.8333, 0.167], ["Si", 0.0, 0.3333, 0.167], ["C", 1.0, 0.5, 0.1808], ["C", 0.1667, 0.8333, 0.1808], ["C", 0.0, 0.0, 0.1808], ["C", 0.1667, 0.3333, 0.1808], ["C", 0.3333, 0.6667, 0.1808], ["C", 0.3333, 0.1667, 0.1808], ["C", 0.5, 0.5, 0.1808], ["C", 0.6667, 0.8333, 0.1808], ["C", 0.5, 1.0, 0.1808], ["C", 0.6667, 0.3333, 0.1808], ["C", 0.8333, 0.6667, 0.1808], ["C", 0.8333, 0.1667, 0.1808], ["Si", 1.0, 0.5, 0.2226], ["Si", 0.1667, 0.8333, 0.2226], ["Si", 0.0, 0.0, 0.2226], ["Si", 0.1667, 0.3333, 0.2226], ["Si", 0.3333, 0.6667, 0.2226], ["Si", 0.3333, 0.1667, 0.2226], ["Si", 0.5, 0.5, 0.2226], ["Si", 0.6667, 0.8333, 0.2226], ["Si", 0.5, 1.0, 0.2226], ["Si", 0.6667, 0.3333, 0.2226], ["Si", 0.8333, 0.6667, 0.2226], ["Si", 0.8333, 0.1667, 0.2226], ["C", 0.1667, 0.6667, 0.2366], ["C", 0.3333, 0.0, 0.2366], ["C", 0.1667, 0.1667, 0.2366], ["C", 0.3333, 0.5, 0.2366], ["C", 0.5, 0.8333, 0.2366], ["C", 0.5, 0.3333, 0.2366], ["C", 0.6667, 0.6667, 0.2366], ["C", 0.8333, 0.0, 0.2366], ["C", 0.6667, 0.1667, 0.2366], ["C", 0.8333, 0.5, 0.2366], ["C", 0.0, 0.8333, 0.2366], ["C", 0.0, 0.3333, 0.2366], ["H", 0.1667, 0.6667, 0.2602], ["H", 0.3333, 0.0, 0.2602], ["H", 0.1667, 0.1667, 0.2602], ["H", 0.3333, 0.5, 0.2602], ["H", 0.5, 0.8333, 0.2602], ["H", 0.5, 0.3333, 0.2602], ["H", 0.6667, 0.6667, 0.2602], ["H", 0.8333, 0.0, 0.2602], ["H", 0.6667, 0.1667, 0.2602], ["H", 0.8333, 0.5, 0.2602], ["H", 0.0, 0.8333, 0.2602], ["H", 0.0, 0.3333, 0.2602], ["O", 0.0234, 0.508, 0.9632], ["O", 0.873, 0.2599, 0.7936], ["O", 0.5164, 0.4952, 0.9646], ["O", 0.5708, 0.7166, 0.9111], ["O", 0.6434, 0.4995, 0.9184], ["O", 0.9462, 0.2981, 0.701], ["O", 0.3434, 0.6959, 0.9637], ["Ti", 0.0125, 0.9232, 0.7747], ["Nb", 0.6557, 0.75, 0.7725], ["O", 0.4832, 0.5044, 0.6416], ["Ti", 0.3556, 0.3521, 0.8676], ["O", 0.8384, 0.4994, 0.691], ["Ti", 0.3486, 0.4753, 0.7682], ["O", 0.1441, 0.6429, 0.8544], ["O", 0.0013, 0.2261, 0.8491], ["O", 0.4365, 0.7739, 0.8571], ["O", 0.4517, 0.7928, 0.6918], ["O", 0.6409, 0.1869, 0.6941], ["O", 0.8596, 0.0013, 0.6906], ["O", 0.8428, 0.6774, 0.6414], ["O", 0.8483, 0.3166, 0.9157], ["Nb", 0.5026, 0.6613, 0.6711], ["O", 0.4211, 0.6106, 0.7992], ["Ti", 0.1036, 0.6788, 0.8171], ["O", 0.351, 0.1911, 0.9641], ["O", 0.8381, 0.8464, 0.7544], ["O", 0.7129, 0.3185, 0.7526], ["O", 0.8334, 0.7929, 0.917], ["Ti", 0.9716, 0.6491, 0.6663], ["O", 0.2255, 0.4909, 0.7425], ["Ti", 0.2955, 0.9494, 0.7744], ["O", 0.6656, 0.3606, 0.8037], ["O", 0.6358, 0.3105, 0.6418], ["O", 0.8399, 0.1901, 0.9636], ["O", 0.2439, 0.7772, 0.7495], ["O", 0.9914, 0.5199, 0.6412], ["O", 0.6986, 0.6285, 0.7946], ["Ti", 0.682, 0.6546, 0.9402], ["O", 0.3512, 0.6861, 0.6414], ["Nb", 0.5122, 0.2452, 0.7748], ["Nb", 0.4826, 0.3216, 0.9349], ["O", 0.1635, 0.8137, 0.6425], ["O", 0.8524, 0.1718, 0.6425], ["O", 0.8909, 0.5639, 0.817], ["O", 0.6257, 0.6794, 0.8453], ["O", 0.6256, 0.8834, 0.7957], ["O", 0.8332, 0.6771, 0.9651], ["O", 0.4563, 0.0711, 0.7531], ["O", 0.5286, 0.9955, 0.9635], ["O", 0.1606, 0.3187, 0.6422], ["O", 0.4778, 0.9932, 0.6417], ["Ti", 0.276, 0.6344, 0.8775], ["O", 0.9835, 0.04, 0.8003], ["O", 0.2985, 0.4843, 0.8649], ["O", 0.1525, 0.6707, 0.6915], ["Ti", 0.9767, 0.1675, 0.6716], ["O", 0.9577, 0.5123, 0.7451], ["Nb", 0.697, 0.5489, 0.8337], ["Ti", 0.1538, 0.6693, 0.9374], ["O", 0.4558, 0.3023, 0.69], ["O", 0.6423, 0.8026, 0.9643], ["O", 0.2109, 0.1792, 0.8576], ["O", 0.6703, 0.7017, 0.6903], ["O", 0.0279, 0.2081, 0.9093], ["O", 0.0799, 0.8249, 0.7966], ["O", 0.5286, 0.3937, 0.8498], ["Ti", 0.3062, 0.3205, 0.671], ["O", 0.43, 0.355, 0.7636], ["O", 0.5344, 0.1981, 0.9154], ["O", 0.3555, 0.3259, 0.9078], ["O", 0.3151, 0.8182, 0.8058], ["O", 0.6644, 0.8157, 0.6419], ["Ti", 0.7443, 0.7662, 0.8776], ["O", 0.1508, 0.5134, 0.9137], ["O", 0.9701, 0.7981, 0.6881], ["O", 0.6531, 0.3134, 0.9641], ["Nb", 0.8622, 0.4237, 0.7845], ["O", 0.1493, 0.2034, 0.691], ["Ti", 0.8452, 0.844, 0.6711], ["O", 0.0089, 0.9822, 0.9635], ["Nb", 0.5109, 0.8293, 0.9339], ["O", 0.1765, 0.0104, 0.7553], ["O", 0.516, 0.6331, 0.7469], ["Nb", 0.151, 0.6087, 0.7304], ["O", 0.3358, 0.1787, 0.6421], ["Nb", 0.7994, 0.3331, 0.7103], ["Ti", 0.0313, 0.3408, 0.9341], ["O", 0.9815, 0.9978, 0.6427], ["O", 0.0458, 0.7127, 0.9163], ["Nb", 0.3356, 0.8466, 0.6695], ["O", 0.1577, 0.825, 0.9636], ["O", 0.2036, 0.3441, 0.7955], ["O", 0.338, 0.7774, 0.912], ["O", 0.869, 0.9445, 0.8666], ["Nb", 0.689, 0.1835, 0.9343], ["Ti", 0.0427, 0.0984, 0.8807], ["Ti", 0.4563, 0.777, 0.8175], ["O", 0.3568, 0.4972, 0.6895], ["Nb", 0.0208, 0.2244, 0.8104], ["O", 0.1007, 0.9954, 0.9052], ["Ti", 0.493, 0.1882, 0.6685], ["Ti", 0.0213, 0.8652, 0.9339], ["O", 0.1505, 0.3351, 0.9634], ["O", 0.8193, 0.6491, 0.8655], ["O", 0.08, 0.5355, 0.7938], ["O", 0.6444, 0.0037, 0.915], ["O", 0.3524, 0.0001, 0.689], ["O", 0.3779, 0.1121, 0.8012]]}, "definitions": "The barrier for holes is the channel's valence edge less the insulator's, and that for electrons is the insulator's conduction edge less the channel's. By our own rule, the glass's valence edge passes over one filled level for every 20 anions, which in oxides usually puts it 0.2 to 0.7 eV under the highest, and with nitrogen can put it further. Its conduction edge passes over up to as many empty levels that are spread over fewer than ten atoms.", "run_times": ["r²SCAN and HSE06 on the channel's crystal (8 atoms): 8 s on 16 vCPUs (Intel Xeon).", "melt, quench and vibrations of the glass with PET-MAD, 6 runs (96 atoms): 1,550 to 1,651 s each on 4 vCPUs (AMD EPYC).", "r²SCAN relaxation of the glass in the DFT code, 6 runs (96 atoms): 234 to 542 s each on 16 vCPUs (AMD EPYC).", "levels of the glass in the DFT code, once with HSE06 and twice with dielectric-dependent PBE0, 6 runs (96 atoms): 279 to 1,022 s each on 16 vCPUs (AMD EPYC, Intel Xeon).", "melt and quench of the insulator on the channel with PET-MAD, 10 runs (276 atoms): 1,375 to 1,771 s each on 16 vCPUs (AMD EPYC).", "r²SCAN relaxation of the stack in the DFT code, 10 runs (372 atoms): 291 to 764 s each on 16 vCPUs (Intel Xeon)."]}